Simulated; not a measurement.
{"formula": "Na2ZnGeBr6", "space_group": "R3", "property": "effective masses", "method": {"name": "r²SCAN+rVV10 without spin–orbit coupling or phonons, as the bare bands' conductivity masses, averaged over each edge's carriers at 300 K", "program": "The DFT code and BoltzTraP2 26.3.1", "known_error": "We have no test on bands as narrow as its holes', whose masses depend strongly on the functional, and whose real carriers often hop as small polarons, while in our tests the electrons' masses of 12 semiconductors were 8% off HSE06's."}, "notes": ["A carrier's mass is the harmonic mean over directions.", "The distance to the next band is the least at one k-point, among the states within 0.1 eV of the edge.", "Coordinates of k are in the reciprocal axes of the conventional cell.", "The remaining notes are on the crystal's structure and ground state.", "The gap of a halide in r²SCAN+rVV10 is typically 25 to 35% too narrow, by our tests."], "values": {"electron_mass_mₑ": 0.81, "electron_masses_by_direction_mₑ": {"in the ab plane": 0.57, "along c": 4.6}, "electron_density_of_states_mass_mₑ": 1.1, "effective_density_of_conduction_states_at_300_K_per_cm3": 2.7e+19, "conduction_bottom_at": "zone-boundary point k = (0, 0, 1.5)", "distance_to_the_next_conduction_band_eV": 0.67, "hole_mass_mₑ": 5.2, "hole_masses_by_direction_mₑ": {"in the ab plane": 6.6, "along c": 3.7}, "hole_density_of_states_mass_mₑ": 9.6, "effective_density_of_valence_states_at_300_K_per_cm3": 7.4e+20, "valence_top_at": "zone-boundary point k = (0, 0.5, 1)", "distance_to_the_next_valence_band_eV": 0.85}, "structure": {"cell": {"a": 7.046, "c": 20.543}, "sites": [["Na", "3a", 0, 0, 0], ["Na", "3a", 0, 0, 0.4896], ["Zn", "3a", 0, 0, 0.2459], ["Ge", "3a", 0, 0, 0.7998], ["Br", "9b", -0.0003, 0.3397, 0.9121], ["Br", "9b", 0.0252, 0.6817, 0.4061]], "relaxed_in": "r²SCAN+rVV10", "starting_structure": "a calculated one from the Alexandria database"}, "ground_state": {"method": "r²SCAN+rVV10", "program": "dft", "energy_above_hull_meV_per_atom": 43, "magnetic_order": "none"}, "run_times": {"this_property": ["r²SCAN+rVV10 single point with band energies (10 atoms, 50 k-points, bands at 36 k-points): 29 s on 4 vCPUs (Intel Xeon).", "r²SCAN+rVV10 single point with band energies, 4 runs (10 atoms, 50 k-points): from 17 s (bands at 272 k-points) to 34 s (bands at 320 k-points) on 16 vCPUs (Intel Xeon), summing to 93 s.", "BoltzTraP2, band interpolation and Boltzmann transport (10 atoms, 2 bands, 444 irreducible k-points): 4 s on 4 vCPUs (AMD EPYC).", "Together these used 27 vCPU-minutes."]}}